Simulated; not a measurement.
{"material": "amorphous Al₅₇Hf₂₄Nb₁₉ oxide", "family": "amorphous high-κ oxides", "design": {"base": "Al", "second": "Hf", "second_percent": 24, "third": "Nb", "third_percent": 19, "fourth": null, "fourth_percent": 0, "nitrogen": 0}, "nominal_atomic_percent": {"Al": 20.28, "Hf": 8.54, "Nb": 6.76, "O": 64.41}, "method": "One cell of this glass, which learned potentials quenched from the melt and DFT then relaxed. One cell's values scatter about the glass's. Springs kept the hot anions from pairing. So fast a quench leaves more disorder than a real glass has, and the composition may really crystallise or unmix. VASP then calculated the cells in r²SCAN+rVV10 at one k-point, without spin. A cell counts as relaxed if no force is over 0.15 eV/Å. A learned potential proposes how the ions follow a strain or a field, and directions in which it slides are pinned. That can leave one cell's modulus a fifth too high. The moduli are Voigt's averages, an upper bound. Neighbours are counted within 1.32 times the cation's usual distance to its three nearest anions, and their means are over the cations. The mean bond length averages each kind of bond's median. The formation energy is from the elements' crystals and molecules, whose runs had their own cutoff and k-meshes, with no correction. The electrons' responses are plain r²SCAN's. The spectrum is of independent electrons on a finer mesh, with the empty bands raised by HSE06's shift. Tauc's line is fitted where α is 30,000 to 200,000 per cm, and no gap is given where it ends well below the cells' lowest transitions. The index is at 633 nm, from ε∞ in a finite field, with that spectrum's dispersion.", "check_against_measurements": {"summary": "Against measurements on dense films and bulk glasses of oxides and oxynitrides, this method's mean error, and its root-mean-square error in a change, were: density 1% low and 5% (45 cases); Young's modulus 18% low and 21% (29 cases); index 1% high and 3% (34 cases); dielectric constant κ 3% low and 37% (76 cases); Tauc gap 13% low and 23% (31 cases, and 1 with no value). Over amorphous materials of all sorts, they were 1% high and 2% for 50 bond lengths, and 1% high and 13% for 53 coordination numbers. No formation energy or thermal conductivity was compared.", "properties": {"density": {"bar": "met", "least_change_taken_as_resolved": "12%"}, "Young's modulus": {"bar": "missed, with an error in a change of 21% (23% among films), against a bar of 11% and 64% for predicting no change", "least_change_taken_as_resolved": "26%"}, "refractive index": {"bar": "missed, with an error in a change of 4.1% among films, against a bar of 3.5% and 19% for predicting no change", "least_change_taken_as_resolved": "7%"}, "dielectric constant κ": {"bar": "missed, with an error in a change of 37% (45% among films), against a bar of 15% and 90% for predicting no change", "least_change_taken_as_resolved": "57%"}, "Tauc gap": {"bar": "missed, with an error in a change of 23%, against a bar of 9% and 39% for predicting no change", "least_change_taken_as_resolved": "26%"}, "mean bond length": {"bar": "missed, with an error in a change of 2.7% among films, against a bar of 2% and 22% for predicting no change", "least_change_taken_as_resolved": "4%"}, "mean coordination number": {"bar": "missed, with an error in a change of 13% (15% among films), against a bar of 10% and 69% for predicting no change", "least_change_taken_as_resolved": "17%"}}}, "atoms_in_the_cell": {"Al": 21, "Hf": 9, "Nb": 7, "O": 67}, "density_g_per_cm3": 5.318, "youngs_modulus_gpa": 131.386, "mean_coordination": 5.162, "mean_bond_length_angstrom": 1.92, "formation_energy_ev_per_atom": -3.246, "bulk_modulus_gpa": 113.462, "shear_modulus_gpa": 50.262, "failures": [], "structure_from_the_learned_potential": {"cubic_cell_side_angstrom": 10.663, "positions_angstrom": {"Al": [[8.793, 4.214, 1.969], [9.532, 9.556, 3.279], [4.497, 7.218, 5.369], [10.583, 3.885, 7.964], [0.656, 1.086, 6.685], [8.579, 10.309, 5.668], [0.795, 8.667, 5.881], [7.932, 4.187, 9.429], [3.818, 0.258, 9.634], [9.264, 0.239, 8.202], [5.848, 0.602, 1.363], [6.906, 1.294, 9.608], [3.918, 1.943, 2.671], [10.083, 4.683, 5.085], [7.465, 8.703, 1.004], [10.044, 6.627, 7.788], [6.2, 3.336, 0.973], [2.825, 0.306, 4.977], [2.79, 7.362, 1.087], [9.95, 1.836, 3.87], [4.087, 8.492, 8.008]], "Hf": [[6.0, 4.128, 4.365], [10.414, 6.107, 0.16], [5.261, 0.915, 6.612], [5.463, 5.343, 7.39], [9.373, 0.931, 0.992], [7.875, 2.728, 6.463], [2.309, 3.349, 4.595], [7.007, 8.313, 7.994], [0.865, 8.861, 9.283]], "Nb": [[7.829, 7.033, 5.024], [1.721, 10.447, 1.65], [5.83, 9.691, 3.901], [1.757, 3.004, 0.47], [0.695, 6.622, 3.328], [5.918, 6.547, 10.572], [3.237, 3.216, 7.751]], "O": [[0.453, 10.017, 0.272], [0.244, 2.013, 0.105], [5.487, 4.905, 0.543], [9.139, 3.223, 4.88], [9.889, 9.158, 5.145], [8.79, 4.569, 0.222], [1.538, 10.294, 5.93], [7.713, 8.603, 3.936], [2.878, 3.001, 9.667], [0.314, 10.573, 8.195], [3.759, 4.941, 8.325], [4.232, 3.329, 3.777], [7.077, 3.863, 2.484], [6.732, 3.022, 9.929], [1.429, 7.468, 4.792], [3.439, 7.841, 6.565], [7.379, 1.444, 1.068], [0.618, 7.882, 7.44], [0.775, 1.953, 4.935], [8.886, 3.36, 8.194], [6.775, 10.342, 5.488], [10.386, 5.093, 6.702], [9.839, 7.634, 9.498], [6.385, 2.259, 5.219], [6.941, 1.37, 7.779], [4.388, 10.264, 5.238], [1.007, 2.534, 7.702], [1.175, 4.706, 0.43], [5.503, 0.344, 10.24], [2.617, 8.924, 1.897], [2.333, 2.848, 2.27], [6.959, 5.567, 8.912], [2.988, 9.352, 9.136], [7.079, 8.526, 9.942], [9.415, 1.113, 6.597], [5.247, 0.709, 3.08], [0.848, 4.662, 4.092], [8.601, 0.671, 9.722], [4.895, 2.231, 1.255], [8.818, 0.472, 4.072], [7.253, 6.959, 1.174], [6.181, 9.558, 1.877], [2.39, 4.191, 6.324], [8.368, 9.655, 7.398], [7.116, 4.59, 6.184], [2.838, 0.718, 0.437], [9.914, 5.613, 2.136], [8.496, 7.085, 7.005], [9.566, 2.634, 2.31], [4.685, 5.448, 5.402], [6.169, 7.319, 6.238], [0.084, 0.341, 2.649], [2.72, 0.631, 3.262], [3.862, 1.185, 8.149], [3.262, 1.821, 5.805], [4.404, 7.387, 0.521], [10.511, 5.3, 8.999], [5.181, 7.191, 8.632], [4.86, 8.119, 3.913], [6.847, 5.967, 3.963], [2.22, 6.304, 2.35], [9.485, 6.25, 4.569], [8.769, 9.709, 1.595], [5.428, 9.661, 7.731], [5.085, 3.232, 7.194], [1.471, 7.344, 10.588], [10.564, 8.178, 2.678]]}}, "structure_relaxed_by_dft": {"cubic_cell_side_angstrom": 10.675, "positions_angstrom": {"Al": [[8.804, 4.221, 1.977], [9.521, 9.555, 3.284], [4.523, 7.22, 5.372], [10.586, 3.886, 7.978], [0.649, 1.085, 6.695], [8.587, 10.317, 5.675], [0.792, 8.678, 5.894], [7.941, 4.2, 9.441], [3.822, 0.261, 9.641], [9.262, 0.245, 8.214], [5.849, 0.61, 1.363], [6.907, 1.297, 9.602], [3.923, 1.949, 2.677], [10.095, 4.687, 5.098], [7.475, 8.711, 1.007], [10.063, 6.627, 7.805], [6.225, 3.329, 0.973], [2.824, 0.31, 4.982], [2.784, 7.389, 1.088], [9.963, 1.83, 3.87], [4.101, 8.503, 8.019]], "Hf": [[6.009, 4.124, 4.374], [10.421, 6.114, 0.166], [5.269, 0.911, 6.619], [5.476, 5.34, 7.397], [9.364, 0.941, 0.998], [7.891, 2.731, 6.469], [2.306, 3.339, 4.597], [7.028, 8.306, 8.004], [0.866, 8.864, 9.291]], "Nb": [[7.853, 7.056, 5.025], [1.71, 10.486, 1.641], [5.837, 9.705, 3.901], [1.762, 2.998, 0.466], [0.695, 6.629, 3.34], [5.925, 6.564, 10.584], [3.242, 3.227, 7.749]], "O": [[0.457, 10.013, 0.276], [0.253, 1.988, 0.124], [5.526, 4.906, 0.535], [9.148, 3.225, 4.883], [9.898, 9.164, 5.16], [8.795, 4.563, 0.229], [1.538, 10.305, 5.941], [7.748, 8.624, 3.915], [2.861, 3.021, 9.656], [0.301, 10.58, 8.21], [3.77, 4.959, 8.328], [4.237, 3.328, 3.796], [7.088, 3.864, 2.498], [6.743, 3.025, 9.928], [1.432, 7.488, 4.798], [3.473, 7.844, 6.572], [7.376, 1.47, 1.078], [0.628, 7.884, 7.45], [0.766, 1.948, 4.945], [8.887, 3.358, 8.206], [6.785, 10.337, 5.49], [10.392, 5.094, 6.717], [9.846, 7.642, 9.5], [6.385, 2.255, 5.239], [6.951, 1.368, 7.781], [4.393, 10.281, 5.232], [0.995, 2.536, 7.706], [1.149, 4.69, 0.444], [5.508, 0.349, 10.25], [2.612, 8.959, 1.879], [2.335, 2.846, 2.27], [6.977, 5.583, 8.917], [2.993, 9.366, 9.139], [7.08, 8.524, 9.96], [9.423, 1.111, 6.606], [5.247, 0.709, 3.08], [0.849, 4.668, 4.103], [8.601, 0.676, 9.738], [4.9, 2.242, 1.261], [8.827, 0.469, 4.082], [7.262, 6.969, 1.187], [6.196, 9.58, 1.875], [2.393, 4.198, 6.325], [8.368, 9.672, 7.409], [7.131, 4.586, 6.193], [2.837, 0.743, 0.42], [9.92, 5.621, 2.139], [8.522, 7.097, 7.007], [9.573, 2.637, 2.316], [4.705, 5.449, 5.404], [6.195, 7.318, 6.24], [0.076, 0.347, 2.655], [2.713, 0.65, 3.272], [3.878, 1.193, 8.159], [3.264, 1.822, 5.815], [4.401, 7.391, 0.524], [10.512, 5.298, 9.02], [5.195, 7.205, 8.643], [4.885, 8.123, 3.912], [6.87, 5.975, 3.983], [2.222, 6.327, 2.348], [9.508, 6.256, 4.582], [8.781, 9.725, 1.589], [5.442, 9.667, 7.732], [5.102, 3.243, 7.206], [1.471, 7.348, 10.593], [10.561, 8.181, 2.693]]}}, "run_times": ["melt and quench on the learned potential PET-MAD-S 1.6 (with VASP's single points, to correct its pressure), 6 runs (101 to 104 atoms): 6,190 to 6,528 s each on 4 vCPUs (AMD EPYC).", "r²SCAN+rVV10 relaxation in VASP, 6 runs (101 to 104 atoms): 344 to 742 s each on 16 vCPUs (AMD EPYC, Intel Xeon).", "r²SCAN response to a field in VASP, 4 runs (101 to 104 atoms): 861 to 2,379 s each on 16 vCPUs (AMD EPYC, Intel Xeon).", "r²SCAN+rVV10 force constants in VASP, 4 runs (101 to 104 atoms): 533 to 749 s each on 16 vCPUs (AMD EPYC, Intel Xeon).", "r²SCAN+rVV10 elastic constants in VASP, 6 runs (101 to 104 atoms): 608 to 1,317 s each on 16 vCPUs (AMD EPYC, Intel Xeon).", "HSE06 levels in VASP, 4 runs (101 to 104 atoms): 174 to 226 s each on 16 vCPUs (AMD EPYC, Intel Xeon).", "r²SCAN optical spectrum in VASP, 4 runs (101 to 104 atoms): 554 to 712 s each on 16 vCPUs (AMD EPYC, Intel Xeon)."]}